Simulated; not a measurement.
{"formula": "YPd6Au5", "space_group": "Cmmm", "property": "optical response and colour of a metal", "method": {"name": "r²SCAN", "program": "dft", "known_error": "In our tests on 21 metals, its reflectance near 633 nm missed the measured one by 4 percentage points in the median, but by 19 to 28 in copper, TiN and AuAl₂, and in an earlier test by 38 in VN."}, "notes": ["The spectrum is that of independent particles, without local fields or spin–orbit coupling. The free electrons' damping isn't calculated, but taken as 0.1 eV. The transitions between bands are smeared by 0.1 eV, and their lifetimes, which would smooth peaks and dips, are left out.", "A reflectance is a flat surface's at normal incidence, and the colour is that of its mirror reflection in daylight. They and ε are means over polarisations. The film is free-standing and has that mean ε, and the sunlight is AM1.5G. The sphere is far smaller than the wavelength, and a value for a range is a mean over photon energy. The dip is the lowest clear local minimum from 390 to 750 nm, and its place is only rough.", "r²SCAN puts the filled d bands of Au too high, so any transitions from them begin too low, in a true metal by some tenths of an eV.", "The lowest plasmon is taken as the first energy at which ε₁ rises through zero with an ε₂ under 2, or under 5 if that zero is sharp."], "structure": {"cell": {"a": 4.208, "b": 12.48, "c": 7.654}, "sites": [["Y", "2a", 0, 0, 0], ["Pd", "4l", 0, 0.5, 0.2515], ["Pd", "8n", 0, 0.1686, 0.2538], ["Au", "2d", 0, 0, 0.5], ["Au", "4i", 0, 0.3307, 0], ["Au", "4j", 0, 0.3365, 0.5]], "relaxed_in": "r²SCAN", "starting_structure": "a calculated one from the Open Quantum Materials Database"}, "values": {"unscreened_plasma_energy_of_free_electrons_eV": 4.44, "least_unscreened_plasma_energy_over_polarisations_eV": 4.37, "polarisation_of_plasmon_and_onset": "none, as they are those of the mean ε", "lowest_plasmon_eV": null, "interband_onset_eV": null, "reflectance_percent": {"450 nm": 53, "550 nm": 54, "633 nm": 56, "650 nm": 56}, "permittivity_at_633_nm": {"ε1": -1.8, "ε2": 21}, "dip_in_reflectance": {"wavelength_nm": 500, "reflectance_percent": 52}, "interband_ε2": {"0.5 eV": 80, "0.75 eV": 35, "1 eV": 26, "1.25 eV": 25, "1.5 eV": 23, "2 eV": 20, "3 eV": 15, "5 eV": 6.0}, "plasmonic_quality_−ε1/ε2_at_633_nm": 0.09, "colour_CIELAB": {"L*": 78, "a*": 2, "b*": 1, "C*": 2}, "sunlight_absorbed_by_an_opaque_piece_percent": 40, "daylight_through_a_10_nm_film_percent": 25, "width_of_hyperbolic_range_eV": 0.0, "absorption_of_a_small_sphere_in_water_um2_per_um3": {"400 to 700 nm": 16, "700 to 1350 nm": 5.7}, "mean_interband_ε2_from_800_to_2500_nm": 33}, "ground_state": {"method": "r²SCAN", "program": "dft", "energy_above_hull_meV_per_atom": 0, "magnetic_order": "none"}, "notes_on_the_results": {"notes": ["The free electrons' plasma energy is 4.44 eV (4.4 along a, 4.4 along b and 4.5 along c). The mean ε₁ first rises through zero at 7.77 eV, but with an ε₂ of 3.4 that is too damped to count as a plasmon. With such a loss a zero counts only if its width is under a fifth of its energy, and this one's width is more than that energy. The mean ε has no plasmon up to 24 eV.", "The mean ε₂ of the transitions between bands is already over 1 at 0.3 eV, the lowest energy that is looked at, so no onset is given.", "At 633 nm, depending on the polarisation, it reflects 58% along a, 56% along b and 55% along c, a contrast of 3 points.", "The absorption of a small sphere of it in water has no strong, clear peak between 0.5 and 5 eV, but rises to 75 μm² per μm³ by 5 eV. The sphere's plasmon needs ε₁ near −3.5 and a small ε₂.", "From 6.92 eV to 7.95 eV, ε₁ is negative for one polarisation and positive for another, and that is the widest of several such stretches. But to count as hyperbolic it has to be larger in size than ε₂ in both, and no such range is 0.05 eV wide. Within that stretch it comes nearest at 7.72 eV, where ε is 0.25 + 3.7i along a, −0.10 + 3.5i along b and −0.26 + 3.2i along c."]}, "run_times": {"this_property": ["r²SCAN single point with independent-particle optics (12 atoms, 300 k-points, 204 bands, k·p interpolation between the k-points): 4.6 min on 4 vCPUs (AMD EPYC)."]}}